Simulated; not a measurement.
{"formula": "Ba2In2Se5", "space_group": "Pbca", "property": "relaxed structure and ground state", "method": {"name": "PBEsol", "program": "VASP 6.6.1", "in_general": "The crystal is relaxed with density functional theory in VASP, a plane-wave PAW code, using PBEsol, a GGA functional, with spin. DFT starts from a learned potential's guess (PET-MAD or PET-OMat) where that lies near the starting structure, and from the starting structure too where the guess goes far. A few collinear magnetic orders are tried wherever a moment survives, and the relaxation keeps the starting symmetry unless such an order lowers it. All this is at 0 K, for perfectly ordered crystals, without zero-point energy, spin–orbit coupling, a Hubbard U or long-range dispersion forces. VASP gives the energies, forces and stresses, and our own optimiser moves the atoms and the cell, with the stress corrected for the finite cutoff."}, "structure": {"cell": {"a": 12.217, "b": 13.531, "c": 13.102}, "sites": [["Ba", "8c", 0.0044, 0.1918, 0.0308], ["Ba", "8c", 0.2496, 0.6893, 0.7461], ["In", "8c", 0.0599, 0.5526, 0.1937], ["In", "8c", 0.2292, 0.0288, 0.4659], ["Se", "8c", 0.0018, 0.7307, 0.2166], ["Se", "8c", 0.0688, 0.5746, 0.8938], ["Se", "8c", 0.088, 0.0263, 0.8763], ["Se", "8c", 0.232, 0.0432, 0.1477], ["Se", "8c", 0.2424, 0.2157, 0.4893]], "relaxed_in": "PBEsol", "starting_structure": "a measured one from the Crystallography Open Database", "before_relaxation": {"space_group": "Pbca", "cell": {"a": 12.225, "b": 13.657, "c": 13.182}, "sites": [["Ba", "8c", 0.0049, 0.1926, 0.0299], ["Ba", "8c", 0.2496, 0.6904, 0.744], ["In", "8c", 0.0602, 0.5511, 0.1957], ["In", "8c", 0.2281, 0.0267, 0.4651], ["Se", "8c", 0.0022, 0.7264, 0.2174], ["Se", "8c", 0.0675, 0.5734, 0.8928], ["Se", "8c", 0.0906, 0.0261, 0.876], ["Se", "8c", 0.2334, 0.0431, 0.1449], ["Se", "8c", 0.2403, 0.2113, 0.4874]]}}, "values": {"volume_Å3_per_atom": 30.08, "density_g_per_cm3": 5.52, "formation_energy_eV_per_atom": -1.261, "band_gap_eV": 1.37, "least_direct_gap_eV": 1.37, "magnetic_order": "none"}, "measured": ["Measured at an unlisted temperature: a = 12.225 Å, b = 13.657 Å and c = 13.182 Å (Eisenmann and Hofmann, Zeitschrift für anorganische und allgemeine Chemie 580, 151, 1990; COD 1539701). The relaxed volume is 1.6% smaller. In the measured cell, the relaxed fractional coordinates put every atom within 0.07 Å of its measured place."], "notes_on_the_results": {"notes": ["Relaxed Ba₂In₂Se₅: space group Pbca, 72 atoms in the primitive cell, 30.08 Å³ per atom, 5.52 g/cm³", "Neighbours: Ba1 has 8 Se at 3.19 to 3.76 Å. Ba2 has 8 Se at 3.24 to 3.85 Å [1 more Se at 4.58 Å]. In1 and In2 have 4 Se at 2.53 to 2.64 Å [InSe₄, with angles of 94 to 129°]. Se1 and Se5 have 1 In at 2.53 to 2.55 Å and 4 Ba at 3.21 to 3.44 Å. Se2 has 2 In at 2.59 and 2.60 Å (105° apart) and 2 Ba at 3.32 and 3.43 Å. Se3 has 2 In at 2.63 and 2.64 Å (114° apart) and 3 Ba (1 at 3.19, 1 at 3.39 and 1 at 3.42 Å). Se4 has 2 In at 2.62 Å (93° apart) and 3 Ba (1 at 3.41, 1 at 3.76 and 1 at 3.85 Å). The shortest In–In distance is 3.80 Å.", "Formation energy: −1.261 eV per atom, from bcc Ba (space group Im-3m), tetragonal In (space group I4/mmm) and trigonal Se (space group P3_121).", "Magnetism: no moments survive from a start with parallel spins.", "Band gap (PBEsol): 1.37 eV, direct, at Γ."]}, "run_times": {"this_calculation": ["The learned potential PET-MAD, first guess at the structure, which DFT may not use (72 atoms): 16 s on 4 vCPUs (Intel Xeon).", "VASP, PBEsol single point, 2 runs (72 atoms): 18 min (2 k-points, spin-polarised, light settings) and 73 min (3×3×3 k-mesh) on 32 vCPUs.", "The learned potential PET-OMat, finite-difference Hessian to precondition DFT's relaxation (72 atoms): 18 s on 4 vCPUs (AMD EPYC).", "VASP, PBEsol relaxation (72 atoms, 2 k-points, 4 steps): 40 min on 32 vCPUs (Intel Xeon).", "VASP, PBEsol single point with band energies (72 atoms, 4 k-points, bands at 47 k-points): 4.9 h on 32 vCPUs (Intel Xeon).", "Together these used 228 vCPU-hours."]}}